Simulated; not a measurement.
{"property": "adsorption energy", "adsorbate": "SiH2Cl2", "adsorbate_name": "dichlorosilane", "adsorbate_formula": "H2Cl2Si", "surface": "bare α-Al₂O₃(0001)", "series": ["Adsorption of the chlorosilanes on bare α-Al₂O₃(0001), changing the number of Cl", "Adsorption of the disubstituted silanes, SiH2X2, on bare α-Al₂O₃(0001), changing the group X", "Adsorption of SiH2Cl2 on bare oxides, changing the oxide", "Adsorption of SiH2Cl2 on bare Al₂O₃, changing its form and face", "Adsorption of SiH2Cl2 on α-Al₂O₃(0001), changing how the surface is ended"], "definition": "The energy of the slab with one adsorbate, less those of the relaxed clean slab and the free adsorbate, so that a negative one means binding. It has no zero-point, thermal or spin–orbit term.", "method": "Plane-wave PAW DFT, with a dipole correction and Gaussian smearing of 0.01 eV, extrapolated to none. r²SCAN+rVV10 relaxed the slabs at a cutoff of 570 eV with the Γ point. rev-vdW-DF2, RPBE-D3, HSE06-D3 and ωB97M-V are self-consistent single points on those structures, at 510 eV (570 for ωB97M-V). D3 is the dftd3 library's, with zero damping for RPBE and Becke–Johnson damping for HSE06. The free adsorbate is in a box, at Γ. The DFT code's cutoffs are the middle of a smooth edge, and its single points have its search for lower electronic states. The slab's runs have no spin, and that with the adsorbate was tested for a magnetic state.", "slab": "The slab was cut from the bulk crystal, with 4 Al–O₃–Al layers, of which the lowest is held. Its back is bare and relaxed. Its cell has 56 Al and 84 O, and one adsorbate on one side, which is 0.73 per nm².", "search": "The learned potential PET-MAD with D3 proposed poses from 80 starts and 48 further moves, and a second search proposed other sites for a product. DFT took a few steps in 12 trials, and went on to relax 7. The search was for the whole molecule, and didn't look for its reactions, whose products may lie much lower. Whichever whole structure was lowest was relaxed further, with a tolerance of 0.005 eV/Å. DFT also started from the structure that was found for SiH2I2 on the same slab, with Cl in place of I. Starts were put in contact, so a barrier may lie between the gas and a structure here.", "known_errors": "Against 25 measured energies of small molecules on bare MgO, TiO₂ and ZnO, r²SCAN+rVV10 passed our check. It missed them by 0.12 eV on average (20% of their mean), always binding too strongly, and changes between like cases by 0.08 eV (23%). The other methods' errors in the energies were 9% in rev-vdW-DF2, 17% in RPBE-D3, 24% in HSE06-D3 and 19% in ωB97M-V. None of those adsorbates had Cl or Si, so this case counts as unchecked. In 76 adsorptions of molecules on silicon and, less often, its oxide and nitride, mostly weak ones, the mean differences from our values corrected to CCSD(T) were 8% (0.05 eV) for r²SCAN+rVV10, 10% for rev-vdW-DF2, 12% for ωB97M-V, 15% for RPBE-D3 and 17% for HSE06-D3. In 70 random cases, two searches that were at least as thorough as this one differed by over 0.05 eV in five (by up to 1.2 eV, or about 50%), and in a sixth only one of them found a minimum with the molecule whole. So a lower structure is missed in a few per cent or more. In 25 cases, 1.3 to 2 times the area moved the energy by 0.02 eV on average (1%), and 0.19 at most. In 27 cases on nine crystalline faces, a slab half as thick again moved it by 0.01 eV on average (1%) and 0.08 at most, but on rutile TiO₂(110) the thickness moved it by up to 0.3 eV (12%).", "adsorption_energy_eV": {"r²SCAN+rVV10": -1.19, "rev-vdW-DF2": -1.02, "RPBE-D3": -1.08, "HSE06-D3": -1.3, "ωB97M-V": -1.09}, "agreement": "The 5 functionals agree on the sign. They span 0.28 eV, or 24% of r²SCAN+rVV10's value.", "lower_product_from_another_start": {"about": "So in r²SCAN+rVV10 the whole adsorbate is at best metastable. The barrier to this wasn't calculated and may be high, and other products may lie lower.", "binding": "It is split into SiH2 (bonded to the surface's O) and 2 × Cl (bonded to the surface's Al). Within the adsorbate 2 Si–Cl bonds opened. Within the slab 1 Al–O bond formed.", "energy_from_the_same_zero_eV": {"r²SCAN+rVV10": -3.14, "rev-vdW-DF2": -2.89, "RPBE-D3": -2.89, "HSE06-D3": -3.34, "ωB97M-V": -3.16}}, "log10_of_the_desorption_rate_per_s": {"about": "Only an estimate, which takes the binding energy for the barrier. Its prefactor of 1e16 per second is assumed, and could be off by two or three powers of ten. Each 0.1 eV of error in the energy is about another, and r²SCAN+rVV10 mostly binds too strongly, so the true rate is probably higher, and may lie outside the range. A reaction may come first.", "150 °C": {"r²SCAN+rVV10": 2, "range_over_the_functionals": [1, 4]}, "300 °C": {"r²SCAN+rVV10": 6, "range_over_the_functionals": [5, 7]}}, "in_r²SCAN+rVV10": {"geometry": {"about": "A bond here is a distance within 0.4 Å of the sum of two covalent radii, or 0.3 Å with H.", "binding": "Its Si is bonded to 1 O of the surface; 1 of its H is bonded to 1 Al of the surface.", "bonds_to_the_surface": {"adsorbate Si (which had bonds to 2 Cl and 2 H) to surface O (which had bonds to 3 Al)": {"ang": [1.7], "bond_index_ICOBI": [0.64]}, "adsorbate H (which had bonds to 1 Si) to surface Al (which had bonds to 3 O)": {"ang": [1.7], "bond_index_ICOBI": [0.39]}}, "height_of_its_lowest_Si_over_the_outermost_Al_and_O_ang": 1.9, "its_most_changed_bonds_free_and_adsorbed_ang": {"Si–H": [[1.473, 1.715], [1.473, 1.559]], "Si–Cl": [[2.04, 2.071], [2.04, 2.066]]}, "largest_move_in_the_slab_but_for_H_ang": {"Al": 0.44}, "shortest_distance_to_its_periodic_images_ang": 9.18}, "parts_of_the_energy_eV": {"straining_the_slab": 1.52, "straining_the_adsorbate": 2.46, "joining_the_two_in_those_shapes": -5.17}, "rVV10's_term_within_the_whole_eV": -0.33, "bader_charges_e": {"net_on_the_adsorbate's_atoms": -0.01, "at_its_closest_bonds_before_and_after": {"adsorbate Si (which had bonds to 2 Cl and 2 H)": [2.91, 3.04], "surface O (which had bonds to 3 Al)": [-1.71, -1.72], "adsorbate H (which had bonds to 1 Si)": [-0.68, -0.76], "surface Al (which had bonds to 3 O)": [2.55, 2.54]}}, "dipole_of_the_free_adsorbate_debye": 1.12, "shift_of_the_vacuum_level_on_adsorption_eV": 0.33, "vibrations": {"about": "Harmonic and unscaled. The slab is fixed but for atoms bonded to the adsorbate (unless 6.5 or more times as heavy as their partner), so some modes are partly the slab's. The zero-point change is with all of it fixed. The adsorbed list has only modes with over 12% of their kinetic energy on the adsorbate, so it may lack the Si–O stretching against the surface, in which mostly the slab's lighter atom moves. Modes against the surface are rough, and those under 100 cm⁻¹ aren't listed.", "free_per_cm": [2277, 2264, 956, 874, 713, 596, 584, 522, 186], "adsorbed_per_cm": [1805, 1636, 1291, 1192, 948, 895, 750, 621, 568, 453, 400, 340, 220, 136, 111], "change_of_zero_point_energy_on_adsorption_eV": 0.07}, "other_relaxed_structures": [{"binding": "2 of its Cl are each bonded to 1 Al of the surface.", "closest_bonds": ["adsorbate Cl (which had bonds to 1 Si) to surface Al (which had bonds to 3 O), 2.49 Å", "adsorbate Cl (which had bonds to 1 Si) to surface Al (which had bonds to 3 O), 2.57 Å"], "energy_from_the_same_zero_eV": -0.93}, {"binding": "1 of its Cl is bonded to 1 Al of the surface.", "closest_bonds": ["adsorbate Cl (which had bonds to 1 Si) to surface Al (which had bonds to 3 O), 2.38 Å"], "energy_from_the_same_zero_eV": -0.89}, {"binding": "Its H is near enough to the surface's Al for a long or partial bond.", "closest_bonds": ["adsorbate H (which had bonds to 1 Si) to surface Al (which had bonds to 3 O), 1.94 Å"], "energy_from_the_same_zero_eV": -0.57}], "structure": {"about": "In Å, from the slab's nearest atom, with z along the outward normal.", "cell_ang": [[12.576, 0.0, 0.0], [-6.288, 10.891, 0.0], [0.0, 0.0, 28.0]], "adsorbate": ["Si -0.35 2.19 1.41", "H -0.69 3.71 1.33", "H 0.02 0.53 1.61", "Cl -2.03 1.84 2.55", "Cl 1.39 2.58 2.45"], "nearest_atoms_of_the_slab": ["Al 0.00 0.00 0.00", "O -0.38 1.78 -0.24", "Al -0.89 4.73 -0.20", "O 0.66 4.17 -0.67", "O -2.20 3.72 -0.62", "O 1.53 -0.46 -0.59", "O -1.30 -0.94 -0.56", "O 2.24 2.17 -0.62", "Al -1.84 2.20 -1.47", "O -1.17 6.38 -0.55", "O -2.94 1.09 -0.58", "Al 0.96 2.78 -1.86", "Al 3.56 3.22 -0.38", "Al -4.51 1.67 -0.38"]}}, "orbital_levels_from_the_vacuum_eV": {"about": "A thin slab's edges differ from a thick crystal's, and may be those of either face. An empty level within 1.2 eV of the vacuum is left out.", "r²SCAN+rVV10": {"clean_slab_over_the_whole_zone": {"highest_filled": -6.63, "lowest_empty": -1.29}, "free_adsorbate": {"highest_filled": -8.08}, "with_the_adsorbate_on_the_mesh": {"highest_filled": -6.97, "lowest_empty": -1.88, "shares_of_those_on_the_adsorbate": [0.01, 0.67]}}, "HSE06": {"clean_slab_over_the_whole_zone": {"highest_filled": -7.37}, "free_adsorbate": {"highest_filled": -8.72}, "with_the_adsorbate_on_the_mesh": {"highest_filled": -7.72, "lowest_empty": -1.64, "shares_of_those_on_the_adsorbate": [0.0, 0.65]}}}, "runs_below": "They are those on the slab with its adsorbate, and any that ran out of memory. The references' had like inputs, and are left out with their warnings. The first steps were stopped after six on purpose, which the DFT code can call a failure.", "run_times": ["search for poses with the learned potential PET-MAD-S 1.6.0 and D3 (145 atoms): 1,010 s on 16 vCPUs (AMD EPYC).", "r²SCAN+rVV10 first steps from several poses in the DFT code, 4 runs (145 atoms): 70 to 310 s each on 8 vCPUs (AMD EPYC).", "r²SCAN+rVV10 relaxation, 8 runs (145 atoms): 74 to 197 s each on 8 vCPUs (AMD EPYC, AMD EPYC 9755, Intel Xeon).", "relaxations with a learned potential, and not DFT (145 atoms): 19 s on one shared H100.", "r²SCAN+rVV10 forces at displaced structures, for vibrations, in the DFT code (145 atoms): 1,709 s on 8 vCPUs (AMD EPYC 9755).", "r²SCAN+rVV10 single point, 5 runs (145 atoms): 109 to 238 s each on 8 vCPUs (AMD EPYC, AMD EPYC 9755).", "rev-vdW-DF2 and RPBE single points, 2 runs (145 atoms): 44 to 60 s each on 8 vCPUs (AMD EPYC, AMD EPYC 9755).", "HSE06 single point (145 atoms): 560 s on 8 vCPUs (AMD EPYC 9755).", "ωB97M-V single point (145 atoms): 1,825 s on 8 vCPUs (AMD EPYC 9755).", "HSE06 single point (145 atoms): 19 s on one H200.", "ωB97M-V single point (145 atoms): 20 s on one H200."]}